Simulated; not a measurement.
{"material": "amorphous SiO₂/largely crystalline HfO₂ with an oxide layer of 50% Al and 50% Bi", "family": "dipole layers between amorphous silica and largely crystalline hafnia", "design": {"dopant": "Bi", "codopant": "Al", "share": 50}, "added_cations_1e14_per_cm2": {"Al": 3.63, "Bi": 3.63}, "method": "Learned potentials made this structure. NEP89 quenched the two films, and PET-MAD relaxed them, and then, with every mass set to 25 u, melted the middle of the stack at 5000 K, held it at 3200 K for 4.5 ps, cooled it to 1400 K in 9 ps and then to 100 K, and relaxed it. r²SCAN at 500 eV (PAW, Γ point, dipole correction) then relaxed it for up to 12 steps, towards 0.12 eV/Å. Atoms tagged 0 stayed where the potentials put them, and those tagged 2 moved as one body. The undoped stacks' and crystalline oxides' values were calculated beforehand in the DFT code, with the same PAW files. A threshold shift is the vacuum step of a blank, which is the same stack with a layer of HfO₂, less this stack's.", "check_against_measurements": "This method missed its check: for six elements, differences between mean shifts were 0.32 V off, where 0.25 was allowed and predicting no change gives 0.44. That supports a large change's direction, and not its size. The other quantities are unchecked. Measured with Al alone, in other stacks: +40 mV for each 10¹⁴/cm² (Suarez-Segovia et al., IEEE Electron Device Letters), and +0.12 V for 0.56 nm of its oxide (Zheng et al., IEEE Transactions on Electron Devices, 2022). No measured shift was compared for Bi.", "limits": "There is no silicon channel, gate metal or fixed charge, and the layer was put at the interface by hand. The potentials have no explicit long-range electrostatics. PET-MAD's energies favour large dipoles more than r²SCAN's do, so it probably exaggerates differences between layers. The slab's free faces can set its gap. The melt's height is fixed by an assumed volume for each oxide, which the added thickness mostly repeats.", "note": "This is one small glass. Its step scatters from glass to glass by 0.6 to 1.2 V, depending on the layer, so only the mean of many is a prediction. A state's shares are as the DFT code divides it among the atoms, and another division would give other shares.", "zero_of_the_shifts": "The blank only adds HfO₂ to HfO₂, which should shift nothing, yet its vacuum step lies 0.26 ± 0.05 V from that of the stack with no layer, for an unknown cause. So the zero of these shifts is unsure by about that much, and those from the blank were mostly more negative than the measured ones.", "threshold_shift_of_all_cells_V": {"mean": -0.333, "standard_error": 0.073, "cells": 126, "mean_from_the_stack_with_no_layer": -0.07}, "r2SCAN": {"vacuum_step_hafnia_less_silica_eV": -0.975, "slab_gap_eV": 4.198, "highest_filled_state_shares": {"Si": 0.0, "O": 0.93, "Hf": 0.04, "Al": 0.0, "Bi": 0.03}, "lowest_empty_state_shares": {"Si": 0.03, "O": 0.46, "Hf": 0.06, "Al": 0.0, "Bi": 0.45}, "threshold_shift_V": -0.957, "largest_force_left_eV_per_angstrom": 0.06, "dopants": {"Al": {"effective_coordination_number": 4.12, "oxygen_bond_angstrom": 1.802, "share_of_its_oxygens_on_Si": 0.2, "share_of_its_oxygens_on_Hf": 0.73}, "Bi": {"effective_coordination_number": 4.09, "oxygen_bond_angstrom": 2.216, "share_of_its_oxygens_on_Si": 0.15, "share_of_its_oxygens_on_Hf": 0.69}}, "Si_O_Si_bridges": 43, "oxygens_on_one_Si": 10, "O_O_bonds": 0}, "structure_from_the_learned_potentials": {"cell_angstrom": [10.5, 10.5, 29.0], "elements": "Si O O O O Si Si O O O Si O Si O O Si Si O Si Si O O O O O O O Si O O Si O O O O O O O Si O Si Si O O Si O Si O O O O Si O O O O Si O O O Si O O Si O O Si O O Si Si Si O Hf Hf O O O O O O O O Hf O Hf O O O O O Hf O Hf O Hf O O O O O Hf Hf O O Hf Hf O O O O O Hf Hf O O O O Hf Hf O O O O Hf Hf O O O O Hf Hf O O Hf Hf O Hf Hf O O O Hf O Al O O Bi Al O O Bi O O O O O O Bi O O Bi Al Al", "tags": "00000101101101110010101010110010110000110110010101101101111000011010010022122212111111222121212112212111221211122211112212211211122222211221221111111111111111111111", "positions_angstrom": [[2.89, 8.423, 5.81], [7.888, 6.806, 6.159], [8.286, 2.009, 7.137], [9.665, 8.575, 5.662], [4.387, 8.602, 5.235], [8.947, 2.812, 11.606], [6.776, 9.222, 8.692], [4.202, 3.594, 9.723], [0.755, 4.676, 13.141], [8.072, 8.752, 7.828], [0.902, 0.068, 12.814], [10.294, 5.636, 10.684], [1.938, 3.24, 6.877], [7.288, 0.062, 9.437], [5.76, 5.07, 12.33], [8.836, 5.353, 9.991], [1.843, 8.073, 8.351], [3.144, 2.26, 6.398], [6.982, 6.134, 12.122], [1.388, 6.0, 6.352], [5.9, 1.982, 10.572], [4.971, 0.527, 5.645], [10.312, 10.078, 13.902], [1.742, 9.541, 5.453], [8.288, 3.915, 10.6], [8.966, 5.626, 8.347], [7.684, 6.299, 10.645], [2.646, 4.841, 16.384], [0.643, 9.047, 7.81], [0.4, 2.81, 6.573], [0.539, 1.433, 10.149], [2.182, 4.626, 6.114], [4.03, 8.281, 11.511], [4.071, 5.43, 15.74], [7.006, 9.18, 5.4], [5.868, 2.868, 6.089], [1.496, 6.551, 7.884], [10.315, 5.756, 6.055], [2.411, 8.202, 11.482], [6.068, 8.321, 9.826], [8.16, 8.385, 6.234], [6.878, 0.741, 10.834], [8.157, 1.374, 11.556], [10.125, 0.452, 6.183], [8.85, 5.644, 6.723], [2.15, 1.779, 10.192], [0.329, 9.528, 6.272], [1.998, 8.334, 9.917], [4.987, 1.571, 8.149], [10.392, 2.717, 10.881], [1.841, 6.765, 11.982], [9.874, 1.693, 7.154], [0.317, 0.272, 11.266], [6.076, 10.134, 11.742], [2.157, 7.042, 5.375], [6.333, 7.632, 12.377], [5.586, 8.613, 11.344], [2.175, 4.428, 10.978], [8.08, 5.906, 13.25], [5.635, 9.435, 7.565], [4.702, 1.822, 6.556], [6.578, 3.609, 8.451], [3.113, 8.473, 7.427], [1.025, 5.349, 11.719], [1.541, 1.403, 13.572], [1.97, 3.516, 8.462], [2.626, 3.323, 9.899], [10.328, 1.296, 8.639], [8.047, 4.34, 6.259], [5.446, 2.717, 9.22], [7.188, 3.207, 6.981], [5.518, 9.542, 5.952], [3.519, 2.176, 21.937], [0.018, 0.705, 23.33], [1.929, 7.726, 17.888], [7.014, 2.175, 21.942], [5.264, 4.663, 23.707], [5.269, 7.104, 23.758], [2.987, 3.968, 17.764], [5.27, 9.912, 23.703], [10.472, 8.185, 18.406], [3.442, 9.164, 17.753], [8.825, 3.359, 20.212], [3.707, 9.939, 19.589], [5.494, 0.141, 18.443], [0.023, 4.609, 19.65], [0.015, 4.703, 21.75], [0.013, 7.427, 21.945], [0.024, 9.954, 21.746], [8.714, 8.746, 20.17], [1.771, 9.91, 23.701], [10.416, 3.457, 14.632], [3.516, 4.704, 21.752], [3.348, 4.905, 19.603], [0.016, 2.178, 21.944], [5.447, 6.848, 17.128], [2.981, 1.229, 19.301], [3.517, 7.424, 21.948], [8.764, 4.663, 23.706], [0.031, 3.167, 18.205], [7.021, 7.423, 21.939], [1.87, 2.11, 18.019], [6.997, 9.611, 19.403], [1.513, 5.995, 19.389], [1.771, 1.851, 23.754], [3.519, 0.705, 23.329], [4.654, 0.051, 16.51], [8.763, 7.107, 23.765], [5.291, 8.778, 20.192], [1.701, 6.101, 16.679], [9.812, 1.783, 16.009], [3.523, 9.949, 21.747], [7.017, 5.957, 23.334], [8.765, 3.293, 22.232], [6.945, 7.914, 18.169], [1.847, 8.977, 19.936], [5.252, 2.202, 16.348], [7.662, 2.934, 17.925], [7.016, 0.707, 23.333], [8.766, 8.543, 22.23], [5.218, 3.905, 20.04], [1.764, 4.659, 23.706], [8.771, 9.916, 23.698], [1.296, 8.83, 16.291], [10.465, 10.169, 15.907], [1.766, 8.54, 22.23], [8.762, 5.66, 19.175], [8.606, 0.46, 18.851], [6.208, 5.004, 17.754], [5.264, 1.856, 23.76], [5.266, 3.295, 22.232], [5.27, 8.541, 22.231], [1.76, 7.102, 23.76], [7.017, 9.953, 21.749], [0.012, 5.955, 23.336], [7.197, 4.305, 19.504], [1.822, 3.52, 20.098], [1.767, 3.293, 22.23], [3.514, 5.955, 23.337], [2.662, 1.237, 16.378], [8.765, 1.856, 23.759], [7.018, 4.701, 21.751], [10.328, 9.799, 19.564], [5.256, 8.534, 15.958], [7.844, 5.262, 14.836], [3.914, 6.546, 18.448], [6.606, 0.209, 15.649], [3.947, 5.056, 13.435], [9.207, 1.93, 17.812], [9.398, 4.815, 15.52], [9.072, 3.074, 13.18], [5.979, 1.896, 14.282], [1.957, 9.359, 12.5], [8.837, 9.065, 16.193], [7.088, 6.626, 15.737], [1.902, 3.673, 15.458], [4.213, 0.57, 14.517], [4.012, 3.029, 13.811], [7.138, 8.834, 14.831], [6.787, 3.91, 15.165], [0.447, 0.555, 18.025], [8.886, 7.038, 17.408], [2.911, 1.819, 14.657], [6.376, 3.466, 16.817]]}, "structure_after_r2SCAN": {"cell_angstrom": [10.5, 10.5, 29.0], "elements": "Si O O O O Si Si O O O Si O Si O O Si Si O Si Si O O O O O O O Si O O Si O O O O O O O Si O Si Si O O Si O Si O O O O Si O O O O Si O O O Si O O Si O O Si O O Si Si Si O Hf Hf O O O O O O O O Hf O Hf O O O O O Hf O Hf O Hf O O O O O Hf Hf O O Hf Hf O O O O O Hf Hf O O O O Hf Hf O O O O Hf Hf O O O O Hf Hf O O Hf Hf O Hf Hf O O O Hf O Al O O Bi Al O O Bi O O O O O O Bi O O Bi Al Al", "tags": "00000101101101110010101010110010110000110110010101101101111000011010010022122212111111222121212112212111221211122211112212211211122222211221221111111111111111111111", "positions_angstrom": [[2.89, 8.423, 5.81], [7.888, 6.806, 6.159], [8.286, 2.009, 7.137], [9.665, 8.575, 5.662], [4.387, 8.602, 5.235], [9.0, 2.834, 11.544], [6.776, 9.222, 8.692], [4.229, 3.609, 9.712], [0.799, 4.691, 13.038], [8.072, 8.752, 7.828], [0.96, 0.1, 12.691], [10.353, 5.682, 10.605], [1.938, 3.24, 6.877], [7.292, 0.075, 9.396], [5.944, 5.046, 12.179], [8.888, 5.388, 9.96], [1.843, 8.073, 8.351], [3.144, 2.26, 6.398], [7.112, 6.158, 12.01], [1.388, 6.0, 6.352], [5.906, 1.964, 10.566], [4.971, 0.527, 5.645], [10.36, 10.095, 13.747], [1.742, 9.541, 5.453], [8.337, 3.958, 10.57], [8.966, 5.626, 8.347], [7.75, 6.384, 10.526], [2.879, 4.818, 16.049], [0.643, 9.047, 7.81], [0.4, 2.81, 6.573], [0.581, 1.448, 10.104], [2.182, 4.626, 6.114], [4.093, 8.236, 11.525], [4.263, 5.417, 15.352], [7.006, 9.18, 5.4], [5.868, 2.868, 6.089], [1.496, 6.551, 7.884], [10.315, 5.756, 6.055], [2.473, 8.23, 11.458], [6.074, 8.321, 9.819], [8.16, 8.385, 6.234], [6.918, 0.742, 10.8], [8.216, 1.394, 11.459], [10.125, 0.452, 6.183], [8.85, 5.644, 6.723], [2.194, 1.794, 10.18], [0.329, 9.528, 6.272], [2.06, 8.361, 9.898], [4.987, 1.571, 8.149], [10.447, 2.738, 10.829], [1.852, 6.821, 11.952], [9.874, 1.693, 7.154], [0.347, 0.253, 11.162], [6.164, 10.119, 11.73], [2.157, 7.042, 5.375], [6.414, 7.618, 12.354], [5.637, 8.605, 11.346], [2.227, 4.498, 10.913], [8.306, 5.907, 13.023], [5.635, 9.435, 7.565], [4.702, 1.822, 6.556], [6.578, 3.609, 8.451], [3.113, 8.473, 7.427], [1.064, 5.404, 11.651], [1.583, 1.455, 13.406], [1.97, 3.516, 8.462], [2.654, 3.34, 9.885], [10.328, 1.296, 8.639], [8.047, 4.34, 6.259], [5.458, 2.712, 9.218], [7.188, 3.207, 6.981], [5.518, 9.542, 5.952], [3.796, 2.224, 21.547], [0.296, 0.754, 22.94], [2.196, 7.706, 17.518], [7.292, 2.223, 21.552], [5.541, 4.711, 23.317], [5.547, 7.152, 23.368], [3.275, 3.967, 17.415], [5.548, 9.96, 23.314], [10.749, 8.184, 18.064], [3.707, 9.158, 17.361], [9.087, 3.399, 19.817], [3.981, 9.951, 19.196], [5.772, 0.146, 18.028], [0.289, 4.644, 19.275], [0.293, 4.752, 21.36], [0.29, 7.475, 21.555], [0.301, 10.003, 21.356], [8.972, 8.775, 19.783], [2.049, 9.958, 23.311], [10.559, 3.416, 14.494], [3.793, 4.752, 21.362], [3.628, 4.933, 19.223], [0.294, 2.226, 21.554], [5.731, 6.947, 16.778], [3.33, 1.263, 18.929], [3.794, 7.473, 21.558], [9.042, 4.711, 23.316], [0.274, 3.162, 17.869], [7.298, 7.471, 21.549], [2.132, 2.121, 17.712], [7.273, 9.663, 19.029], [1.787, 6.013, 19.028], [2.048, 1.899, 23.364], [3.797, 0.753, 22.939], [4.867, 0.094, 16.122], [9.04, 7.156, 23.375], [5.577, 8.823, 19.805], [1.908, 6.055, 16.342], [10.004, 1.775, 15.792], [3.8, 9.998, 21.357], [7.294, 6.005, 22.944], [9.042, 3.341, 21.842], [7.203, 7.928, 17.837], [2.135, 8.984, 19.575], [5.392, 2.252, 16.009], [7.824, 2.958, 17.591], [7.293, 0.756, 22.943], [9.044, 8.591, 21.84], [5.481, 3.933, 19.668], [2.042, 4.708, 23.316], [9.048, 9.964, 23.308], [1.524, 8.777, 15.918], [10.714, 10.177, 15.737], [2.043, 8.589, 21.84], [9.034, 5.697, 18.782], [8.9, 0.522, 18.522], [6.426, 5.061, 17.411], [5.542, 1.904, 23.37], [5.543, 3.343, 21.842], [5.547, 8.589, 21.841], [2.038, 7.15, 23.37], [7.295, 10.001, 21.359], [0.289, 6.004, 22.946], [7.448, 4.363, 19.133], [2.087, 3.542, 19.707], [2.045, 3.341, 21.84], [3.791, 6.003, 22.947], [2.851, 1.215, 16.067], [9.042, 1.904, 23.369], [7.295, 4.749, 21.361], [10.618, 9.795, 19.218], [5.569, 8.615, 15.572], [8.051, 5.253, 14.6], [4.154, 6.566, 18.054], [6.811, 0.333, 15.197], [4.059, 5.12, 13.123], [9.37, 2.01, 17.528], [9.553, 4.791, 15.379], [9.13, 3.06, 13.117], [6.092, 2.016, 13.902], [2.061, 9.432, 12.424], [9.028, 9.177, 16.05], [7.325, 6.664, 15.427], [2.11, 3.611, 15.189], [4.352, 0.655, 14.164], [4.087, 3.091, 13.447], [7.48, 8.964, 14.519], [6.948, 3.941, 14.869], [0.81, 0.506, 17.733], [9.157, 7.065, 17.044], [3.042, 1.9, 14.379], [6.518, 3.499, 16.503]]}, "run_times": ["melt and quench of 2 cells with the learned potential PET-MAD, 64 runs (164 atoms): 3,528 to 5,524 s each on 4 vCPUs (AMD EPYC).", "r²SCAN relaxation, 128 runs (164 atoms): 132 to 892 s each on 16 vCPUs (AMD EPYC, Intel Xeon).", "HSE06 single point, 4 runs (164 atoms): 434 to 742 s each on 16 vCPUs (AMD EPYC, Intel Xeon)."]}